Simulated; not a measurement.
{"formula": "Y3Mg3RhCu2", "space_group": "P-62m", "property": "optical response and colour of a metal", "method": {"name": "r²SCAN", "program": "dft", "known_error": "In our tests on 21 metals, its reflectance near 633 nm missed the measured one by 4 percentage points in the median, but by 19 to 28 in copper, TiN and AuAl₂, and in an earlier test by 38 in VN."}, "notes": ["The spectrum is that of independent particles, without local fields or spin–orbit coupling. The free electrons' damping isn't calculated, but taken as 0.1 eV. The transitions between bands are smeared by 0.1 eV, and their lifetimes, which would smooth peaks and dips, are left out.", "A reflectance is a flat surface's at normal incidence, and the colour is that of its mirror reflection in daylight. They and ε are means over polarisations. The film is free-standing and has that mean ε, and the sunlight is AM1.5G. The sphere is far smaller than the wavelength, and a value for a range is a mean over photon energy. The dip is the lowest clear local minimum from 390 to 750 nm, and its place is only rough.", "r²SCAN puts the filled d bands of Cu too high, so any transitions from them begin too low, in a true metal by some tenths of an eV.", "The lowest plasmon is taken as the first energy at which ε₁ rises through zero with an ε₂ under 2, or under 5 if that zero is sharp. The strongest peak of energy loss can lie far higher. Over 8 eV ε₁ often grazes zero, so the plasmon can be many eV wide, and another zero could have counted. Its energy hasn't been tested against measurement."], "structure": {"cell": {"a": 7.292, "c": 4.151}, "sites": [["Y", "3f", 0.4077, 0, 0], ["Mg", "3g", 0.7595, 0, 0.5], ["Rh", "1a", 0, 0, 0], ["Cu", "2d", "1/3", "2/3", 0.5]], "relaxed_in": "r²SCAN", "starting_structure": "a calculated one from the Open Quantum Materials Database"}, "values": {"unscreened_plasma_energy_of_free_electrons_eV": 3.39, "least_unscreened_plasma_energy_over_polarisations_eV": 2.73, "polarisation_of_plasmon_and_onset": "along c", "lowest_plasmon_eV": 11.98, "interband_onset_eV": null, "reflectance_percent": {"450 nm": 49, "550 nm": 57, "633 nm": 63, "650 nm": 62}, "permittivity_at_633_nm": {"ε1": -8.3, "ε2": 14}, "dip_in_reflectance": {"wavelength_nm": 420, "reflectance_percent": 45}, "interband_ε2": {"0.5 eV": 93, "0.75 eV": 61, "1 eV": 37, "1.25 eV": 17, "1.5 eV": 16, "2 eV": 13, "3 eV": 9.2, "5 eV": 3.9}, "plasmonic_quality_−ε1/ε2_at_633_nm": 0.58, "colour_CIELAB": {"L*": 80, "a*": 4, "b*": 9, "C*": 10}, "sunlight_absorbed_by_an_opaque_piece_percent": 36, "daylight_through_a_10_nm_film_percent": 38, "width_of_hyperbolic_range_eV": 0.0, "absorption_of_a_small_sphere_in_water_um2_per_um3": {"400 to 700 nm": 25, "700 to 1350 nm": 6.1}, "mean_interband_ε2_from_800_to_2500_nm": 42}, "ground_state": {"method": "r²SCAN", "program": "dft", "energy_above_hull_meV_per_atom": 32, "magnetic_order": "none"}, "notes_on_the_results": {"notes": ["The free electrons' plasma energy is 3.39 eV (2.7 across c and 4.4 along c). The plasmon is given for light polarised along c, where the crystal conducts best. That polarisation's ε₁ first rises through zero at 2.96 eV, but with an ε₂ of 6.9 that is too damped to count as a plasmon. The lowest zero that is sharp, or has little loss, is the plasmon at 11.98 eV.", "For light polarised along c, the ε₂ of the transitions between bands is already over 1 at 0.3 eV, the lowest energy that is looked at, so no onset is given. A clear window, in which it stays under 1 just above the plasmon, is looked for only where the plasmon lies under 5 eV.", "At 633 nm, by axis, ε is −6.4 + 15i across c and −12 + 12i along c. Depending on the polarisation, it reflects 59% across c and 70% along c, a contrast of 11 points.", "The absorption of a small sphere of it in water has no strong, clear peak between 0.5 and 5 eV, but rises to 108 μm² per μm³ by 5 eV. The sphere's plasmon needs ε₁ near −3.5 and a small ε₂.", "From 2.97 eV to 3.06 eV, ε₁ is negative for one polarisation and positive for another. But to count as hyperbolic it has to be larger in size than ε₂ in both, and no such range is 0.05 eV wide. Within that stretch it comes nearest at 3.00 eV, where ε is −3.1 + 10i across c and 0.32 + 7.6i along c."]}, "run_times": {"this_property": ["r²SCAN single point with independent-particle optics (9 atoms, 396 k-points, 137 bands, k·p interpolation between the k-points): 1.8 min on 4 vCPUs (AMD EPYC)."]}}